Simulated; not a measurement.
{"formula": "CuTe2", "space_group": "Pa-3", "property": "phonon-limited electrical resistivity", "method": {"name": "Harmonic phonons and their coupling to the electrons by linear response in PBEsol, with spin–orbit coupling, and then the Boltzmann equation, whose result our own script scales to the converged plasma energy", "program": "dft", "known_error": "In our tests on 16 heavy metals it gave 0.6 to 1.3 times the measured resistivities, and typically 0.85 times."}, "notes": ["The mesh of phonons stands for a supercell 11 Å wide. The electrons' smearing of 0.4 eV, with which the phonons were calculated, can hide a weak charge-density wave. For the sums over the Fermi surface, the phonons and their coupling were interpolated onto a much denser mesh.", "The wire is a square one along an edge of the cubic cell, whose walls scatter every electron diffusely. Wires in other directions may differ: in our two tests on cubic metals, they gave up to 7% more in NiAl, and about twice as much in ReO₃.", "In our tests on 19 superconductors, which were without spin–orbit coupling, λ in PBEsol missed the value inferred from experiment by a factor of 1.4 on average.", "It's in PBEsol since we don't run r²SCAN's linear response with spin–orbit coupling.", "The remaining notes are on the crystal's structure and ground state.", "A real form can lie above another if it is made at high pressure or temperature. DFT can also misrank two forms, as r²SCAN puts rutile above anatase, and hcp Co above bcc."], "caution": "Some of these results are doubtful; see the notes after them.", "structure": {"cell": {"a": 6.638}, "sites": [["Cu", "4a", 0, 0, 0], ["Te", "8c", 0.3792, 0.3792, 0.3792]], "relaxed_in": "r²SCAN", "starting_structure": "a calculated one from the Materials Project"}, "values": {"resistivity_300K_microohm_cm": 64, "resistivity_rise_300K_percent_per_K": 0.34, "resistivity_77K_microohm_cm": 13, "resistivity_of_8nm_wire_along_best_of_three_axes_300K_microohm_cm": 89, "current_weighted_mean_free_path_300K_nm": 3.9, "drude_lifetime_300K_fs": 7.8, "electronic_thermal_conductivity_by_wiedemann_franz_300K_W_per_m_K": 12, "plasma_energy_eV": 3.1, "root_mean_square_fermi_speed_1e6_m_per_s": 0.42, "states_of_both_spins_at_fermi_level_per_eV_per_atom": 0.48, "electron_phonon_coupling_lambda": 0.49, "transport_electron_phonon_coupling": 0.52, "phonon_energy_below_which_half_of_the_transport_coupling_lies_meV": 8.9, "phonon_energy_below_which_half_of_the_resistivity_at_77K_lies_meV": 8.6}, "measured": ["Measured: electron–phonon coupling constant 0.5 (by McMillan's formula, from Tc and the Debye temperature)."], "ground_state": {"method": "r²SCAN", "program": "dft", "energy_above_hull_meV_per_atom": 56, "magnetic_order": "none"}, "notes_on_the_results": {"notes": ["The values aren't for the structure given, but for the one to which it relaxes again in PBEsol without spin–orbit coupling, where its volume is 5.6% smaller.", "The density of states is averaged over much less than 0.1 eV, and a mean over that range differs from it.", "In μΩ cm, the resistivity is 1207 times the transport coupling, λ_tr, over the square of the plasma energy in eV, times 0.98 for how fully 300 K excites the phonons, and times 1.02 for the rest: the current favours the states that scatter least, and the bands change within kT of the Fermi level. The rise with temperature and the value at 77 K are by Ziman's formula, which at 77 K lay 10 to 80% above the full Boltzmann equation in our tests.", "The mean free path isn't scaled to the converged plasma energy, and its convergence with the mesh for the Fermi surface wasn't checked. With an eighth of the points on the mesh for the Fermi surface, the resistivity comes out 1% lower, and the wire's differs by 1%. The full mesh's density of states is within 3% of the converged one. The phonons' own mesh wasn't refined. At q = (0.5, 0, 0) and q = (0.5, 0.5, 0.5) in the reciprocal axes of the cell that is given, where a distortion would double the primitive cell, the phonons are merely interpolated, so an instability there could be missed.", "The remaining notes are on the crystal's structure and ground state.", "Another structure of this formula, one built by analogy with a form of AuTe₂, in space group P2/c, lies 20 meV per atom below the crystal."]}, "run_times": {"this_property": ["PBEsol single point, 2 runs (12 atoms): 6 s (32 k-points) and 18 s (432 k-points) on 4 vCPUs (AMD EPYC).", "PBEsol relaxation (12 atoms, 128 k-points, 5 steps): 15 s on 4 vCPUs (AMD EPYC).", "PBEsol relaxation (12 atoms, 432 k-points, 4 steps): 10 s on 16 vCPUs (AMD EPYC).", "PBEsol+SOC DFPT electron–phonon coupling with its ground state, Boltzmann resistivity and Eliashberg equations (12 atoms, 108 k-points, 4-point q-mesh, 2,048-point fine k- and q-mesh): 88 min on 60 vCPUs (Intel Xeon).", "Together these used 88 vCPU-hours."]}}